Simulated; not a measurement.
{"formula": "CaPdPt2O6", "space_group": "Cmmm", "property": "surface energy and band edges", "of": {"face": "(0 2 1)", "termination": "2 O, with O at 0.24 Å beneath it as cut"}, "method": {"name": "r²SCAN on a slab, with HSE06 for the band edges that are marked so", "program": "dft", "known_error": "In our tests on ten faces, ionisation energies were on average 0.4 eV off in HSE06 and 0.8 in r²SCAN, and up to 1.1 and 1.7 too low (MgO), and seven faces' affinities 0.3 and 0.4 eV off on average, and up to 0.9 and 1.2; the surface energy is untested."}, "notes": ["The band edges are the crystal's own, and leave out the face's states in the gap.", "The cut breaks 9.2 Pt–O (2.04 Å) and 4.6 Ca–O (2.31 Å) bonds per nm², for the two new faces together.", "The slab is bare and stoichiometric. A learned potential (PET-OMat) chose its cut and starting positions, from which r²SCAN relaxed it, with its middle held. A reconstruction may have been missed.", "The values leave out spin–orbit coupling."], "caution": "The crystal's structure or ground state is in some doubt; see the notes after the results.", "structure": {"cell": {"a": 7.23, "b": 10.198, "c": 3.206}, "sites": [["Ca", "2a", 0, 0, 0], ["Pd", "2b", 0.5, 0, 0], ["Pt", "4f", 0.25, 0.25, 0.5], ["O", "4j", 0, 0.1631, 0.5], ["O", "8p", 0.2064, 0.3695, 0]], "relaxed_in": "r²SCAN", "starting_structure": "a guess, made by putting other elements into another crystal's structure, and relaxing or resizing it with learned potentials", "slab": {"atoms": 60, "thickness_A": 16.3, "surface_cell": {"a": 7.02, "b": 7.02, "gamma": 118.1}}}, "values": {"surface_energy_J_per_m2": 1.25, "ionisation_energy_eV": 5.22, "electron_affinity_eV": 4.57, "ionisation_energy_hse06_eV": 5.98, "electron_affinity_hse06_eV": 4.12, "gap_at_face_eV": 0.29, "empty_surface_states_below_conduction_bottom_eV": 0.35, "tensile_surface_stress_averaged_over_directions_N_per_m": 0.9, "outer_atoms_move_out_from_slab_middle_A": {"O": -0.07}}, "ground_state": {"method": "r²SCAN", "program": "dft", "energy_above_hull_meV_per_atom": 0, "magnetic_order": "none"}, "notes_on_the_results": {"notes": ["The remaining notes are on the crystal's structure and ground state.", "In our tests on compounds of Rh, Ir, Pd, Pt or Au with oxygen or a halogen, so narrow a gap in r²SCAN was typically 45 to 65% narrower than HSE06's, which may itself be too wide."]}, "run_times": {"this_property": ["The learned potential PET-OMat, first guess at the structure, which DFT may not use (10 atoms): 8 s on 4 vCPUs (Intel Xeon).", "The learned potential PET-OMat, screening and relaxations of candidate slabs, 4 runs (at most 128 atoms): from 51 s (1 face) to 8.6 min (13 faces) on 16 vCPUs, summing to 13 min.", "r²SCAN relaxation in a fixed cell, 8 runs (cell with vacuum): from 50 s (60 atoms, 16 k-points, 5 steps) to 7.7 min (80 atoms, 30 k-points, 6 steps) on 16 vCPUs (Intel Xeon), summing to 19 min.", "r²SCAN single point, 17 runs: from 13 s (10 atoms, 1,701 k-points) to 8.5 min (80 atoms, 56 k-points, cell with vacuum) on 16 vCPUs (Intel Xeon), summing to 34 min.", "r²SCAN single point, 5 runs: from 22 s (10 atoms, 275 k-points) to 65 s (40 atoms, 9 k-points, cell with vacuum) on 4 vCPUs (Intel Xeon), summing to 2.9 min.", "r²SCAN single point with band energies, 2 runs (60 atoms, bands at 13 k-points, cell with vacuum): 34 s (16 k-points) and 5.5 min (81 k-points) on 16 vCPUs (Intel Xeon).", "r²SCAN single point with band energies (10 atoms, 150 k-points, bands at 1 k-point): 14 s on 4 vCPUs (Intel Xeon).", "HSE06 single point with band energies (10 atoms, 150 k-points, bands at 4 k-points): 23 s on 16 vCPUs (Intel Xeon).", "HSE06 single point, 3 runs (cell with vacuum): from 1.9 min (40 atoms, 9 k-points) to 4.4 min (50 atoms, 9 k-points) on 16 vCPUs (Intel Xeon), summing to 10 min.", "Together these used 22 vCPU-hours.", "These runs were for 5 cuts of its faces together."]}}